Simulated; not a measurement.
{"formula": "Au6ZnSn2", "space_group": "Cmmm", "property": "Bader charges", "method": {"name": "r²SCAN, with Bader's analysis of the density", "program": "our DFT code", "known_error": "In our tests on over 100 crystals, our DFT code's and VASP's mean charges of an element differed by 0.01 e in the median, and by about 0.3 e at most, in perchlorates, where our DFT code's match a calculation with all the electrons."}, "notes": ["Sites are numbered by element in the order of the structure's list, and are given only where an element's atoms differ by 0.05 e or more.", "A Bader charge is not an oxidation state: in a salt it's usually smaller, and in an alloy it also counts how the atoms share the space.", "Our own script averages the atoms' charges, and gives any maximum of the density on a bond between two like atoms of a non-metal or metalloid to those atoms.", "Electrons between the atoms, as in an electride, count as an atom's unless the density has a maximum there.", "The values leave out spin–orbit coupling."], "values": {"mean_charges_e": {"Au": -0.37, "Zn": 0.66, "Sn": 0.79}, "charges_of_unlike_sites_e": {"Au1": -0.27, "Au2": -0.43}, "mean_basin_volumes_Å3": {"Au": 21.6, "Zn": 11.9, "Sn": 19.2}}, "structure": {"cell": {"a": 7.313, "b": 13.827, "c": 3.564}, "sites": [["Au", "4g", 0.2079, 0, 0], ["Au", "8q", 0.1953, 0.3463, 0.5], ["Zn", "2c", 0.5, 0, 0.5], ["Sn", "4i", 0, 0.1928, 0]], "relaxed_in": "r²SCAN", "starting_structure": "a calculated one from the Alexandria database"}, "ground_state": {"method": "r²SCAN", "program": "our DFT code", "energy_above_hull_meV_per_atom": 97, "magnetic_order": "none"}, "run_times": {"this_property": ["Our DFT code, r²SCAN single point with Bader charges (9 atoms, 504 k-points): 32 s on 4 vCPUs (Intel Xeon)."]}}